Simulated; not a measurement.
{"material": "amorphous Y₀.₇Nb₀.₃O₁.₈ on 4H-SiC", "family": "amorphous insulators on GaN and silicon carbide", "design": {"channel": "4H-SiC", "host": "Y", "guest": "Nb", "share": 0.3, "nitrogen": 0}, "what": "band alignment of amorphous Y₀.₇Nb₀.₃O₁.₈ on 4H-SiC(0001)", "method": "The line-up is the mean of 10 stacks in r²SCAN, and the insulator's edges are the median of 6 vibrating cells in dielectric-dependent PBE0. All were quenched with the learned potential PET-MAD. The channel's edges are HSE06's, with spin–orbit coupling. The code is our DFT code, but for the channel's lattice and spin–orbit shift and the permittivity, which are VASP's. The interfaces are abrupt, with no interlayer. A stack has a gap if r²SCAN gives it over 0.3 eV at its one k-point. The others are averaged in, and the barriers are unsound if they are the majority. The optical permittivity is from r²SCAN in VASP.", "check_against_measurements": {"summary": "Barriers for holes were compared with 18 photoemission values from three groups, mostly of simple oxides on GaN. A change of insulator within one group's values was 0.63 eV off, against 1.03 eV for predicting no change, but among the metal oxides alone it was hardly better than predicting no change. Barriers for electrons failed the same check (1.6 eV off, no better than no change), and oxynitrides, the interface's own dipole and the other properties are unchecked.", "properties": {"barrier for holes": {"bar": "missed, with an error in a change of 0.63 eV, where 0.5 was allowed and predicting no change gives 1.03", "least_change_taken_as_resolved": "0.65 eV"}}, "failed": {"barrier for electrons": "an error in a change of 1.63 eV, against a bar of 0.50 and 1.60 for predicting no change"}}, "known_limit": "Against 12 measured cases on GaN and SiC, ten of this method's conduction edges were within about 0.8 eV, as often high as low. MgO's was about 3 eV too low, and that of an oxide of Al and Ti 1.5 eV too high. So a change in the barrier for electrons between insulators was no better than predicting none.", "caveats": ["By our own rule, a cell is partly crystallised if its cations' strongest Bragg peak is over half a perfect crystal's. Glassy ones have 0.15 to 0.4 of it, and some lie between.", "The hybrid's gaps of these glasses can miss those of real films by about 2 eV either way. Silica's is 9.9 eV against a measured 8.9 (Afanas'ev and Stesmans, 2000), and MgO's barriers on GaN are 2.3 eV for holes and 0.1 for electrons, against a measured 1.2 and 2.8 (Supardan and colleagues, 2019)."], "percent_of_stacks_with_a_gap": 100.0, "channel_gap_ev": 3.137, "values": {"electron_barrier_ev": -0.207, "hole_barrier_ev": 2.484, "insulator_gap_ev": 5.414, "density_g_cm3": 4.905, "optical_permittivity": 4.041}, "standard_errors_of_sampling": {"electron_barrier_ev": 0.088, "hole_barrier_ev": 0.071, "insulator_gap_ev": 0.093, "density_g_cm3": 0.071, "optical_permittivity": 0.063}, "partly_crystallised_but_counted_with_the_rest": {"stacks": "1 of 10", "cells_of_the_glass": "0 of 6"}, "definitions": "The barrier for holes is the channel's valence edge less the insulator's, and that for electrons is the insulator's conduction edge less the channel's. By our own rule, the glass's valence edge passes over one filled level for every 20 anions, which in oxides usually puts it 0.2 to 0.7 eV under the highest, and with nitrogen can put it further. Its conduction edge passes over up to as many empty levels that are spread over fewer than ten atoms.", "run_times": ["r²SCAN and HSE06 on the channel's crystal in our DFT code (8 atoms): 8 s on 16 vCPUs (Intel Xeon).", "melt, quench and vibrations of the glass with PET-MAD, 6 runs (101 atoms): 1,978 to 2,831 s each on 4 vCPUs (AMD EPYC).", "r²SCAN relaxation of the glass in our DFT code, 6 runs (101 atoms): 98 to 548 s each on 16 vCPUs (AMD EPYC, Intel Xeon).", "levels of the glass in our DFT code, once with HSE06 and twice with dielectric-dependent PBE0, 6 runs (101 atoms): 215 to 420 s each on 16 vCPUs (AMD EPYC, Intel Xeon).", "melt and quench of the insulator on the channel with PET-MAD, 10 runs (275 atoms): 1,303 to 2,645 s each on 16 vCPUs (AMD EPYC).", "r²SCAN relaxation of the stack in our DFT code, 10 runs (371 atoms): 199 to 334 s each on 16 vCPUs (AMD EPYC, Intel Xeon)."]}